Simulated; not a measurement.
{"formula": "Sr2Zn4In3Ge", "space_group": "P-4m2", "property": "Bader charges", "method": {"name": "r²SCAN, with Bader's analysis of the density", "program": "our DFT code", "known_error": "In our tests on over 100 crystals, our DFT code's and VASP's mean charges of an element differed by 0.01 e in the median, and by about 0.3 e at most, in perchlorates, where our DFT code's match a calculation with all the electrons."}, "notes": ["Sites are numbered by element in the order of the structure's list, and are given only where an element's atoms differ by 0.05 e or more.", "A Bader charge is not an oxidation state: in a salt it's usually smaller, and in an alloy it also counts how the atoms share the space.", "Our own script averages the atoms' charges, and gives any maximum of the density on a bond between two like atoms of a non-metal or metalloid to those atoms.", "Electrons between the atoms, as in an electride, count as an atom's unless the density has a maximum there."], "values": {"mean_charges_e": {"Sr": 1.38, "Zn": -0.26, "In": -0.36, "Ge": -0.65}, "charges_of_unlike_sites_e": {"Zn1": -0.22, "Zn2": -0.22, "Zn3": -0.29, "In1": -0.15, "In2": -0.47}, "mean_basin_volumes_Å3": {"Sr": 20.4, "Zn": 20.5, "In": 27.5, "Ge": 26.1}}, "structure": {"cell": {"a": 4.519, "c": 11.327}, "sites": [["Sr", "2g", 0, 0.5, 0.2533], ["Zn", "1a", 0, 0, 0], ["Zn", "1b", 0.5, 0.5, 0], ["Zn", "2g", 0, 0.5, 0.6324], ["In", "1c", 0.5, 0.5, 0.5], ["In", "2g", 0, 0.5, 0.8666], ["Ge", "1d", 0, 0, 0.5]], "relaxed_in": "r²SCAN", "starting_structure": "a calculated one from the Alexandria database"}, "ground_state": {"method": "r²SCAN", "program": "our DFT code", "energy_above_hull_meV_per_atom": 79, "magnetic_order": "none"}, "run_times": {"this_property": ["Our DFT code, r²SCAN single point with Bader charges (10 atoms, 384 k-points): 47 s on 4 vCPUs (AMD EPYC)."]}}